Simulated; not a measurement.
{"formula": "CuFeS4", "space_group": "P2/m", "property": "band gap", "method": {"name": "HSE06, without phonons or spin–orbit coupling", "program": "dft", "known_error": "In our tests HSE06 left no gap in two magnets that are measured to have one of about 1 eV or more."}, "notes": ["The calculation keeps the crystal's symmetry, so it could miss a gap that needs orbitals or charges to order, or atoms to pair."], "caution": "Some of these results are doubtful; see the notes after them.", "values": {"band_gap_eV": 0.0, "sizes_of_the_largest_moments_within_atomic_spheres_μB": {"Fe": 0.27, "Cu": 0.18}}, "structure": {"cell": {"a": 4.578, "b": 3.486, "c": 5.607, "beta": 90.16}, "sites": [["Cu", "1a", 0, 0, 0], ["Fe", "1h", 0.5, 0.5, 0.5], ["S", "2m", 0.1977, 0, 0.3987], ["S", "2n", 0.3305, 0.5, 0.8773]], "relaxed_in": "r²SCAN", "starting_structure": "a calculated one from the Open Quantum Materials Database"}, "ground_state": {"method": "r²SCAN", "program": "dft", "energy_above_hull_meV_per_atom": 60, "band_gap_eV": 0.0, "magnetic_order": "ferromagnetic", "kind_of_order_is_decided_in_this_method": false}, "notes_on_the_results": {"notes": ["Neither spin has a gap at the Fermi level in HSE06.", "HSE06's run for the gap ends with other moments than the ground state's: the net moment per formula unit goes from 0.27 to 0.71 μB.", "The remaining notes are on the crystal's structure and ground state.", "The magnetic order is undecided, since the lowest states are too close to rank with confidence. DFT often gives a metal weak moments that the real one lacks, so this one's may not be real."]}, "run_times": {"this_property": ["HSE06 single point with band energies (6 atoms, 160 k-points, bands at 6 k-points, spin-polarised): 68 s on 16 vCPUs (AMD EPYC).", "PBEsol+U single point (6 atoms, 32 k-points, spin-polarised): 6 s on 4 vCPUs (AMD EPYC).", "HSE06 single point (6 atoms, 160 k-points, spin-polarised): 39 s on 16 vCPUs (AMD EPYC).", "Together these used 29 vCPU-minutes."]}}